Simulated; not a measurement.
{"material": "amorphous SiO₂/largely crystalline HfO₂ with an oxide layer of 50% Dy and 50% Mg", "family": "dipole layers between amorphous silica and largely crystalline hafnia", "design": {"dopant": "Mg", "codopant": "Dy", "share": 50}, "added_cations_1e14_per_cm2": {"Dy": 3.63, "Mg": 3.63}, "method": "Learned potentials made this structure. NEP89 quenched the two films, and PET-MAD relaxed them, and then, with every mass set to 25 u, melted the middle of the stack at 5000 K, held it at 3200 K for 4.5 ps, cooled it to 1400 K in 9 ps and then to 100 K, and relaxed it. r²SCAN in our DFT code at 500 eV (PAW, Γ point, dipole correction) then relaxed it for up to 12 steps, towards 0.12 eV/Å. Atoms tagged 0 stayed where the potentials put them, and those tagged 2 moved as one body. The undoped stacks' and crystalline oxides' values were calculated beforehand in our DFT code, with the same PAW files. A threshold shift is the vacuum step of a blank, which is the same stack with a layer of HfO₂, less this stack's. The learned potential is poor for open 4f shells, so it melted Y in place of Dy, and only the DFT relaxation tells the two apart. There Dy is trivalent, with its 4f electrons held in the core, so their levels are left out of the gap.", "check_against_measurements": "This method missed its check: for six elements, differences between mean shifts were 0.32 V off, where 0.25 was allowed and predicting no change gives 0.44. That supports a large change's direction, and not its size. The other quantities are unchecked. Measured with Dy alone, in other stacks: about −0.25 V from a 1 nm cap, of which an unknown share reached the interface (Van Elshocht et al., Journal of Vacuum Science and Technology B 27, 209, 2009).", "limits": "There is no silicon channel, gate metal or fixed charge, and the layer was put at the interface by hand. The potentials have no explicit long-range electrostatics. PET-MAD's energies favour large dipoles more than r²SCAN's do, so it probably exaggerates differences between layers. The slab's free faces can set its gap. The melt's height is fixed by an assumed volume for each oxide, which the added thickness mostly repeats.", "note": "This is one small glass. Its step scatters from glass to glass by 0.6 to 1.2 V, depending on the layer, so only the mean of many is a prediction. A state's shares are as our DFT code divides it among the atoms, and another division would give other shares.", "caution": "Some of these results are doubtful; see the notes after them.", "zero_of_the_shifts": "The blank only adds HfO₂ to HfO₂, which should shift nothing, yet its vacuum step lies 0.26 ± 0.05 V from that of the stack with no layer, for an unknown cause. So the zero of these shifts is unsure by about that much, and those from the blank were mostly more negative than the measured ones.", "threshold_shift_of_all_cells_V": {"mean": -0.388, "standard_error": 0.078, "cells": 128, "mean_from_the_stack_with_no_layer": -0.124}, "r2SCAN": {"vacuum_step_hafnia_less_silica_eV": -0.865, "slab_gap_eV": 3.642, "highest_filled_state_shares": {"Si": 0.0, "O": 0.95, "Hf": 0.05, "Mg": 0.0, "Dy": 0.0}, "lowest_empty_state_shares": {"Si": 0.0, "O": 0.46, "Hf": 0.52, "Mg": 0.01, "Dy": 0.01}, "threshold_shift_V": -0.678, "largest_force_left_eV_per_angstrom": 0.048, "dopants": {"Dy": {"effective_coordination_number": 5.24, "oxygen_bond_angstrom": 2.237, "share_of_its_oxygens_on_Si": 0.29, "share_of_its_oxygens_on_Hf": 0.81}, "Mg": {"effective_coordination_number": 4.33, "oxygen_bond_angstrom": 2.002, "share_of_its_oxygens_on_Si": 0.64, "share_of_its_oxygens_on_Hf": 0.5}}, "Si_O_Si_bridges": 41, "oxygens_on_one_Si": 14, "O_O_bonds": 0}, "structure_from_the_learned_potentials": {"cell_angstrom": [10.5, 10.5, 29.0], "elements": "Si O Si Si Si O O O O Si O O Si O O O O O Si O O Si O O Si Si O Si O Si O O O O Si O O Si O Si O O O Si Si O Si Si Si O Si O O O Si O O O O O O O O Si O O O O O Si O O Hf O Hf O O O O O O Hf O O O Hf Hf O Hf O O Hf Hf Hf O O Hf O Hf O O Hf Hf Hf O Hf O O O Hf O O Hf Hf Hf O O O O O O Hf O O Hf O O O O O O O O O O Hf O O Hf Hf O O O O Mg O O Dy O O Mg O O O O Mg O Mg Dy Dy Dy O", "tags": "000010011100010000011100110110011101101110000110110000111001101111001000221212122212212122222111211121122122221122122121122111222221111112111111111111111111111111", "positions_angstrom": [[8.664, 9.329, 6.48], [10.185, 8.838, 6.42], [7.684, 6.596, 6.334], [7.259, 2.282, 8.76], [8.898, 7.528, 11.289], [2.057, 10.131, 6.402], [5.978, 1.662, 7.966], [3.004, 5.316, 11.746], [5.381, 6.57, 12.562], [2.782, 2.374, 9.357], [9.453, 3.037, 5.487], [3.985, 9.291, 7.877], [4.941, 5.082, 6.507], [10.185, 10.493, 9.762], [10.035, 4.465, 7.736], [1.264, 8.725, 8.465], [8.048, 9.364, 8.001], [1.68, 3.224, 8.533], [7.469, 8.053, 8.8], [3.476, 8.398, 12.652], [3.916, 7.191, 10.052], [10.047, 2.917, 12.724], [6.226, 5.941, 5.99], [8.746, 0.332, 5.87], [5.317, 4.291, 9.342], [4.336, 6.244, 11.327], [8.416, 2.32, 7.644], [9.246, 0.964, 10.668], [4.228, 3.143, 9.464], [5.539, 1.998, 6.42], [4.389, 0.881, 6.15], [8.524, 6.077, 11.904], [10.232, 7.922, 10.455], [7.85, 1.384, 9.949], [3.386, 0.126, 7.191], [2.352, 2.195, 10.859], [0.719, 5.066, 10.218], [2.026, 5.938, 6.354], [8.802, 0.184, 11.986], [3.311, 9.697, 11.652], [6.84, 3.738, 9.278], [6.88, 1.986, 5.497], [7.811, 8.13, 5.732], [4.512, 8.522, 9.178], [0.859, 4.606, 8.65], [10.021, 2.258, 11.22], [8.236, 9.764, 13.141], [1.22, 8.806, 6.844], [1.318, 5.261, 11.732], [5.419, 5.103, 10.739], [9.922, 4.499, 6.107], [8.8, 5.603, 5.712], [1.813, 5.718, 7.955], [5.887, 7.891, 8.659], [0.527, 6.905, 15.841], [8.756, 10.127, 14.614], [5.442, 3.492, 13.214], [4.932, 5.23, 8.11], [3.539, 5.602, 5.888], [1.828, 9.528, 10.951], [8.868, 8.296, 12.753], [0.9, 5.006, 5.591], [4.431, 9.6, 10.419], [0.651, 9.177, 9.909], [7.703, 8.1, 10.378], [3.576, 0.494, 12.56], [4.967, 3.49, 6.196], [1.839, 7.519, 6.101], [9.574, 6.154, 15.67], [8.409, 1.913, 6.073], [7.998, 6.759, 7.948], [3.024, 1.074, 8.434], [6.197, 5.204, 21.987], [7.309, 3.454, 21.697], [2.987, 1.778, 16.413], [10.03, 10.451, 21.499], [0.48, 4.866, 19.706], [7.64, 1.705, 23.511], [6.572, 6.862, 17.54], [4.831, 1.701, 23.463], [10.029, 3.447, 21.495], [3.533, 10.451, 23.086], [0.424, 8.128, 14.792], [2.061, 10.45, 21.694], [7.31, 10.456, 21.698], [10.001, 10.291, 19.34], [0.945, 1.701, 21.976], [3.092, 8.197, 15.653], [0.947, 8.701, 21.979], [2.389, 8.702, 23.509], [2.388, 1.704, 23.502], [8.785, 3.451, 23.084], [0.947, 5.2, 21.977], [8.805, 4.389, 19.927], [8.562, 1.118, 19.379], [0.802, 1.597, 19.744], [6.198, 8.705, 21.985], [6.579, 3.458, 16.917], [6.959, 4.817, 12.732], [5.777, 8.483, 15.332], [4.781, 10.454, 21.503], [2.196, 9.287, 17.087], [4.76, 7.421, 16.593], [8.784, 10.453, 23.086], [7.642, 5.202, 23.513], [0.821, 3.093, 18.516], [10.083, 1.702, 23.456], [4.831, 5.203, 23.462], [2.059, 6.951, 21.695], [6.195, 1.704, 21.986], [9.005, 3.426, 18.289], [0.597, 2.329, 16.705], [3.534, 6.95, 23.087], [3.531, 3.451, 23.086], [4.935, 10.316, 19.167], [10.028, 6.95, 21.495], [4.831, 8.701, 23.459], [0.212, 10.128, 17.424], [2.388, 5.201, 23.508], [1.621, 5.916, 15.21], [5.875, 1.551, 19.693], [8.787, 6.952, 23.087], [7.641, 8.708, 23.513], [2.623, 3.448, 17.69], [7.257, 1.804, 18.123], [6.97, 5.249, 19.952], [4.78, 6.952, 21.502], [10.083, 5.199, 23.452], [4.78, 3.451, 21.504], [2.06, 3.453, 21.691], [10.083, 8.696, 23.455], [0.85, 6.549, 12.553], [8.894, 8.532, 19.273], [6.079, 8.749, 19.868], [3.216, 3.277, 14.946], [5.334, 3.72, 15.287], [1.041, 7.42, 17.302], [7.309, 6.955, 21.702], [10.182, 0.814, 15.685], [7.313, 7.258, 19.323], [4.96, 1.659, 15.717], [6.227, 0.041, 17.662], [1.931, 0.285, 15.635], [1.021, 8.929, 19.865], [2.669, 4.726, 16.148], [0.898, 3.919, 12.617], [3.283, 0.466, 17.967], [0.198, 7.078, 19.246], [3.932, 8.528, 18.081], [4.484, 5.438, 16.095], [9.753, 6.777, 13.69], [6.918, 5.08, 14.675], [6.638, 9.792, 13.234], [8.902, 6.01, 18.646], [8.597, 3.659, 12.899], [2.13, 7.599, 13.885], [10.357, 1.91, 13.953], [5.319, 8.354, 13.404], [3.299, 2.582, 12.694], [7.915, 5.201, 16.747], [6.591, 0.032, 15.478], [8.338, 1.236, 16.472]]}, "structure_after_r2SCAN": {"cell_angstrom": [10.5, 10.5, 29.0], "elements": "Si O Si Si Si O O O O Si O O Si O O O O O Si O O Si O O Si Si O Si O Si O O O O Si O O Si O Si O O O Si Si O Si Si Si O Si O O O Si O O O O O O O O Si O O O O O Si O O Hf O Hf O O O O O O Hf O O O Hf Hf O Hf O O Hf Hf Hf O O Hf O Hf O O Hf Hf Hf O Hf O O O Hf O O Hf Hf Hf O O O O O O Hf O O Hf O O O O O O O O O O Hf O O Hf Hf O O O O Mg O O Dy O O Mg O O O O Mg O Mg Dy Dy Dy O", "tags": "000010011100010000011100110110011101101110000110110000111001101111001000221212122212212122222111211121122122221122122121122111222221111112111111111111111111111111", "positions_angstrom": [[8.664, 9.329, 6.48], [10.185, 8.838, 6.42], [7.684, 6.596, 6.334], [7.259, 2.282, 8.76], [8.896, 7.576, 11.262], [2.057, 10.131, 6.402], [5.978, 1.662, 7.966], [2.988, 5.35, 11.7], [5.372, 6.663, 12.484], [2.763, 2.366, 9.364], [9.453, 3.037, 5.487], [3.985, 9.291, 7.877], [4.941, 5.082, 6.507], [10.239, 10.604, 9.624], [10.035, 4.465, 7.736], [1.264, 8.725, 8.465], [8.048, 9.364, 8.001], [1.68, 3.224, 8.533], [7.469, 8.053, 8.8], [3.461, 8.454, 12.564], [3.871, 7.212, 10.009], [10.007, 2.998, 12.609], [6.226, 5.941, 5.99], [8.746, 0.332, 5.87], [5.3, 4.288, 9.344], [4.31, 6.288, 11.289], [8.416, 2.32, 7.644], [9.276, 0.999, 10.586], [4.211, 3.143, 9.519], [5.539, 1.998, 6.42], [4.389, 0.881, 6.15], [8.571, 6.091, 11.811], [10.204, 8.061, 10.446], [7.826, 1.357, 9.939], [3.386, 0.126, 7.191], [2.293, 2.184, 10.851], [0.695, 5.115, 10.182], [2.026, 5.938, 6.354], [8.977, 0.12, 11.881], [3.319, 9.763, 11.59], [6.824, 3.732, 9.291], [6.88, 1.986, 5.497], [7.811, 8.13, 5.732], [4.512, 8.522, 9.178], [0.859, 4.606, 8.65], [9.976, 2.346, 11.105], [8.244, 9.818, 13.04], [1.22, 8.806, 6.844], [1.301, 5.338, 11.682], [5.401, 5.15, 10.707], [9.922, 4.499, 6.107], [8.8, 5.603, 5.712], [1.813, 5.718, 7.955], [5.887, 7.891, 8.659], [0.464, 7.085, 15.717], [8.7, 10.221, 14.518], [5.43, 3.57, 13.092], [4.932, 5.23, 8.11], [3.539, 5.602, 5.888], [1.834, 9.635, 10.899], [8.766, 8.287, 12.746], [0.9, 5.006, 5.591], [4.462, 9.622, 10.392], [0.652, 9.267, 9.87], [7.678, 8.118, 10.372], [3.646, 0.541, 12.5], [4.967, 3.49, 6.196], [1.839, 7.519, 6.101], [9.522, 6.31, 15.586], [8.409, 1.913, 6.073], [7.998, 6.759, 7.948], [3.024, 1.074, 8.434], [6.086, 5.401, 21.781], [7.198, 3.651, 21.491], [2.863, 1.967, 16.252], [9.919, 10.648, 21.293], [0.391, 5.06, 19.519], [7.528, 1.902, 23.305], [6.5, 7.06, 17.358], [4.72, 1.898, 23.257], [9.918, 3.644, 21.289], [3.422, 10.648, 22.88], [0.355, 8.288, 14.652], [1.95, 10.647, 21.488], [7.199, 10.653, 21.491], [9.905, 10.484, 19.151], [0.834, 1.898, 21.77], [3.026, 8.36, 15.496], [0.836, 8.898, 21.773], [2.278, 8.899, 23.302], [2.277, 1.901, 23.296], [8.674, 3.648, 22.878], [0.836, 5.397, 21.771], [8.708, 4.577, 19.734], [8.495, 1.35, 19.18], [0.722, 1.794, 19.542], [6.087, 8.902, 21.779], [6.477, 3.645, 16.779], [6.936, 4.884, 12.61], [5.723, 8.676, 15.171], [4.67, 10.651, 21.297], [2.133, 9.47, 16.912], [4.699, 7.615, 16.424], [8.673, 10.65, 22.88], [7.53, 5.399, 23.307], [0.739, 3.298, 18.339], [9.972, 1.899, 23.249], [4.72, 5.4, 23.256], [1.948, 7.148, 21.489], [6.084, 1.901, 21.78], [8.922, 3.652, 18.076], [0.552, 2.458, 16.553], [3.422, 7.147, 22.881], [3.42, 3.648, 22.88], [4.842, 10.504, 18.978], [9.917, 7.147, 21.289], [4.72, 8.898, 23.252], [0.123, 10.267, 17.243], [2.277, 5.398, 23.302], [1.532, 6.081, 15.057], [5.786, 1.739, 19.495], [8.676, 7.148, 22.881], [7.53, 8.904, 23.306], [2.537, 3.656, 17.522], [7.159, 1.979, 17.928], [6.868, 5.439, 19.738], [4.669, 7.148, 21.296], [9.972, 5.396, 23.246], [4.669, 3.648, 21.297], [1.949, 3.65, 21.484], [9.972, 8.893, 23.249], [0.844, 6.662, 12.442], [8.809, 8.736, 19.086], [5.99, 8.948, 19.669], [3.152, 3.463, 14.782], [5.269, 3.892, 15.156], [1.01, 7.595, 17.159], [7.198, 7.152, 21.496], [10.1, 0.937, 15.543], [7.225, 7.455, 19.144], [4.873, 1.836, 15.54], [6.142, 0.228, 17.465], [1.865, 0.443, 15.459], [0.933, 9.141, 19.67], [2.62, 4.919, 15.98], [0.823, 4.028, 12.56], [3.195, 0.664, 17.784], [0.108, 7.275, 19.074], [3.874, 8.732, 17.903], [4.428, 5.634, 15.913], [9.741, 6.769, 13.602], [6.89, 5.21, 14.532], [6.648, 9.94, 13.039], [8.809, 6.216, 18.493], [8.539, 3.688, 12.808], [2.071, 7.748, 13.768], [10.33, 1.974, 13.806], [5.337, 8.486, 13.248], [3.354, 2.629, 12.627], [7.827, 5.388, 16.62], [6.518, 0.234, 15.278], [8.248, 1.432, 16.271]]}, "notes_on_the_results": {"known_limit": "Where our DFT code holds a lanthanide's 4f shell in the core, it uses pslibrary's PAW files with an added f projector. That projector was set by agreement with VASP, so a repeat in VASP isn't wholly independent. "}, "run_times": ["melt and quench of 2 cells with the learned potential PET-MAD, 64 runs (162 atoms): 2,444 to 7,464 s each on 4 vCPUs (AMD EPYC, Intel Xeon).", "r²SCAN relaxation in our DFT code, 128 runs (162 atoms): 111 to 1,557 s each on 16 vCPUs (AMD EPYC, Intel Xeon).", "HSE06 single point in our DFT code, 4 runs (162 atoms): 434 to 1,188 s each on 16 vCPUs (AMD EPYC, Intel Xeon)."]}